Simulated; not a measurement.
{"formula": "SrMnO3", "space_group": "C2/c", "property": "band gap", "method": {"name": "HSE06, without phonons or spin–orbit coupling", "program": "dft", "known_error": "In our tests on 44 magnetic insulators of 3d metals, HSE06 missed the measured gap, mostly an edge of absorption, by 0.7 eV on average, and was usually too wide."}, "notes": ["Whether the gap is direct is judged in the zone of the magnetic cell, which is twice as large as the crystal's primitive cell and folds its bands.", "Excitations within a partly filled d shell can absorb light far below this gap.", "The remaining notes are on the crystal's structure and ground state.", "r²SCAN+U can choose the wrong magnetic order, or give one to a crystal that really has none."], "values": {"band_gap_eV": 3.97, "gap_type": "direct", "least_direct_gap_eV": 3.97, "sizes_of_the_largest_moments_within_atomic_spheres_μB": {"Mn": 2.56}}, "measured": ["Measured on SrMnO3 (4H hexagonal perovskite, P63/mmc): band gap 2.5 eV (film, UV-Vis transmission).", "Measured on SrMnO3 (cubic perovskite, Pm-3m): ordered moment 2.6 μB (for Mn).", "Measured on SrMnO3 (Pm-3m): ordered moment 2.6 μB (for Mn, 77 K, neutron diffraction)."], "structure": {"cell": {"a": 5.525, "b": 9.445, "c": 4.849, "beta": 99.3}, "sites": [["Sr", "4e", 0, 0.3323, 0.25], ["Mn", "4a", 0, 0, 0], ["O", "4e", 0, 0.8455, 0.25], ["O", "8f", 0.2318, 0.0771, 0.2963]], "relaxed_in": "r²SCAN+U (U = 1.7 eV on Mn)", "starting_structure": "a calculated one from the Alexandria database"}, "ground_state": {"method": "r²SCAN+U", "program": "dft", "energy_above_hull_meV_per_atom": 45, "band_gap_eV": 2.83, "magnetic_order": "antiferromagnetic"}, "notes_on_the_results": {"notes": ["The remaining notes are on the crystal's structure and ground state.", "The crystal lies 45 meV per atom above another structure of this formula, one from the Materials Project in space group C222_1."]}, "run_times": {"this_property": ["HSE06 single point with band energies (20 atoms, 45 k-points, bands at 7 k-points, spin-polarised): 39 s on 16 vCPUs (AMD EPYC)."]}}